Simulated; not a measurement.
{"formula": "KAg2SnF8", "space_group": "P2/m", "property": "electric field gradients and quadrupole couplings", "method": {"name": "r²SCAN", "program": "dft", "known_error": "In our tests on 74 crystals, none a known magnet or with a U, 83 quadrupole couplings lay typically 10% from the measured ones, but small ones can be far off, and in four salts with nearly degenerate d orbitals Fe's Mössbauer splittings were mostly 1.6 to 3 times too large."}, "notes": ["The gradients are for atoms at rest. Vzz is the tensor's principal value of largest size. A coupling is the size of eQVzz/h, for the isotope's tabulated quadrupole moment Q (Stone, IAEA, INDC(NDS)-0833, 2021). A site's number counts its element's sites in the structure's order.", "Spin–orbit coupling is left out, which can move the gradients at and beside Sn. In our tests it moved some heavy elements' by next to nothing, and Bi's in Bi₂Se₃ by over half.", "The gradients are those of the magnetic state, whose order, uneven filling of the orbitals or slight distortion can give a site a gradient or an asymmetry that the structure's symmetry forbids. Where it makes a site's atoms differ, the largest is given. An NQR line leaves out the hyperfine field of that order, which would split it.", "The remaining notes are on the crystal's structure and ground state.", "r²SCAN can choose the wrong magnetic order, or give one to a crystal that really has none."], "caution": "Some of these results are doubtful; see the notes after them.", "structure": {"cell": {"a": 4.713, "b": 7.443, "c": 5.321, "beta": 96.01}, "sites": [["K", "1a", 0, 0, 0], ["Ag", "2l", 0.5, 0.2415, 0.5], ["Sn", "1b", 0, 0.5, 0], ["F", "2m", 0.4946, 0, 0.2658], ["F", "2n", 0.3607, 0.5, 0.2376], ["F", "4o", 0.1295, 0.3083, 0.7849]], "relaxed_in": "r²SCAN", "starting_structure": "a calculated one from the Alexandria database"}, "values": {"sites": {"K": {"Vzz_1e21_V_per_m2": 2.09, "asymmetry": 0.8, "Vzz_axis": "along c", "isotope": "39K", "quadrupole_coupling_size_MHz": 3.04, "highest_NQR_line_MHz": 1.68}, "Ag": {"Vzz_1e21_V_per_m2": 8.65, "asymmetry": 0.72}, "Sn": {"Vzz_1e21_V_per_m2": 7.38, "asymmetry": 0.25}, "F1": {"Vzz_1e21_V_per_m2": 15.3, "asymmetry": 0.02}, "F2": {"Vzz_1e21_V_per_m2": 9.64, "asymmetry": 0.71}, "F3": {"Vzz_1e21_V_per_m2": 11.9, "asymmetry": 0.14}}}, "ground_state": {"method": "r²SCAN", "program": "dft", "energy_above_hull_meV_per_atom": 54, "magnetic_order": "antiferromagnetic"}, "notes_on_the_results": {"notes": ["Where the asymmetry is near 1, Vzz's sign and axis say little.", "The remaining notes are on the crystal's structure and ground state.", "Where a spin is spread over several atoms, as here, the gap in r²SCAN was typically about half of HSE06's in our tests."]}, "run_times": {"this_property": ["r²SCAN single point with electric field gradients (24 atoms, 120 k-points, spin-polarised): 35 s on 16 vCPUs (Intel Xeon)."]}}